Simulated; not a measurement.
{"formula": "CuCr3(PO4)4", "space_group": "Pm", "property": "magnetic ordering temperature, exchange couplings and magnons", "method": {"name": "r²SCAN+U (U = 3 eV on Cu and 1 eV on Cr) fit to collinear orders' energies, with a classical Monte Carlo", "program": "The DFT code and UppASD 6.0.2", "known_error": "On oxides and fluorides with a U it was mostly too low, and came within a quarter of the measured ordering temperature for 7 of 9 in our first test but only 1 of 11 in a second, where it gave 0.1 to 2 times the measured one, and it was far too high for a ferromagnetic iodide."}, "notes": ["These values belong to the calculated collinear order, which may well not be the real one, and another order would have others.", "The couplings are from the energies of collinear orders, with the relaxed crystal held. 22 runs were made, in cells of up to 48 atoms. The k-meshes have 45 to 72 points.", "Without a U, this fit gave KCuF₃ five times its measured temperature, so with spins on Cu its temperatures may be far too high.", "The model leaves out anisotropy, which can hold a collinear order against a small gain.", "The Curie–Weiss temperature is much rougher than an ordering temperature, and can have the wrong sign where couplings compete.", "A coupling's neighbours are the number of such pairs that an atom of its first site has, on average.", "With a U the couplings and magnons may still be too strong. Classical spins order too low, which can hide that in the temperature.", "An element's sites are numbered as they come in the structure.", "The remaining notes are on the crystal's structure and ground state.", "In our tests on ten oxides and oxychlorides of divalent Cu, the gap in r²SCAN with a U missed measured ones by 0.4 eV on average, and was from 1.0 too narrow to 0.4 too wide.", "r²SCAN+U can choose the wrong magnetic order, or give one to a crystal that really has none."], "caution": "Some of these results are doubtful; see the notes after them.", "values": {"curie_temperature_K": null, "mean_field_temperature_K": null, "curie_weiss_temperature_K": 24, "model_keeps_the_order": false, "magnon_bandwidth_meV": null, "mean_spins_with_what_they_induce_μB": {"Cu": 1.0, "Cr1": 3.0, "Cr2": 2.0, "Cr3": 3.0}, "chief_couplings": [{"pair": "Cu–Cr2", "distance_Å": 3.66, "neighbours": 2, "J_meV": 4.8}, {"pair": "Cu–Cr2", "distance_Å": 3.81, "neighbours": 2, "J_meV": -1.37}, {"pair": "Cr1–Cr3", "distance_Å": 3.7, "neighbours": 2, "J_meV": 0.27}, {"pair": "Cr2–Cr2", "distance_Å": 4.71, "neighbours": 2, "J_meV": 1.33}, {"pair": "Cr3–Cr3", "distance_Å": 4.71, "neighbours": 2, "J_meV": 0.58}, {"pair": "Cr2–Cr3", "distance_Å": 5.09, "neighbours": 1, "J_meV": 1.59}, {"pair": "Cr2–Cr3", "distance_Å": 5.3, "neighbours": 1, "J_meV": -1.02}, {"pair": "Cr2–Cr3", "distance_Å": 5.63, "neighbours": 1, "J_meV": 1.84}, {"pair": "Cr1–Cr2", "distance_Å": 5.27, "neighbours": 2, "J_meV": 2.37}, {"pair": "Cu–Cr1", "distance_Å": 5.56, "neighbours": 1, "J_meV": -0.52}]}, "structure": {"cell": {"a": 4.711, "b": 5.684, "c": 9.719, "beta": 91.1}, "sites": [["Cu", "1a", -0.0378, 0, 0.0171], ["Cr", "1a", 0.3289, 0, 0.5282], ["Cr", "1b", 0.4399, 0.5, 0.0755], ["Cr", "1b", 0.8272, 0.5, 0.5677], ["P", "1a", 0.4656, 0, 0.2105], ["P", "1a", 0.7748, 0, 0.7093], ["P", "1b", 0.2601, 0.5, 0.3861], ["P", "1b", 1.0063, 0.5, 0.8908], ["O", "1a", 0.0901, 0, 0.6845], ["O", "1a", 0.1483, 0, 0.1893], ["O", "1a", 0.55, 0, 0.3611], ["O", "1a", 0.7171, 0, 0.8606], ["O", "1b", 0.0512, 0.5, 0.7376], ["O", "1b", 0.1896, 0.5, 0.2333], ["O", "1b", 0.5778, 0.5, 0.409], ["O", "1b", 0.6942, 0.5, 0.9232], ["O", "2c", 0.1107, 0.291, 0.4635], ["O", "2c", 0.1743, 0.2978, 0.9656], ["O", "2c", 0.6047, 0.2174, 0.1361], ["O", "2c", 0.6173, 0.2088, 0.6312]], "relaxed_in": "r²SCAN+U (U = 3 eV on Cu and 1 eV on Cr)", "starting_structure": "a calculated one from the Alexandria database"}, "ground_state": {"method": "r²SCAN+U", "program": "dft", "energy_above_hull_meV_per_atom": 49, "magnetic_order": "ferromagnetic", "kind_of_order_is_decided_in_this_method": false}, "notes_on_the_results": {"notes": ["They are fitted to E = −Σ J e·e over pairs of unit vectors, so a positive J favours parallel spins. There are 16 couplings, out to 5.6 Å, which take in those of longer bonds. Of the couplings, 6 are too small to tell from none, and taken as none. The fit misses the energies by 0.14 meV per spin, where those energies span 8.6 meV per spin. So large a misfit could hide weak couplings that matter, so the results are rough.", "All of one atom's couplings add up to: Cu +6.34, Cr1 +4.77, Cr2 +16.7, Cr3 +4.11 meV.", "Cooled in UppASD, the model ends in a spiral or canted state, 0.83 meV per spin below this order. That gain is 17.2% of the cooled state's energy. In that state the Cu–Cr2 pairs at 3.81 Å that are parallel in this order have a mean cosine of −0.05, and the Cr2–Cr3 pairs at 5.30 Å that are parallel in this order have a mean cosine of −0.73.", "In a classical Monte Carlo (UppASD) the cooled state orders at 16 K, against 47 K in mean field. Since that state isn't the collinear order that was calculated, neither of its temperatures is given as a value.", "With the same couplings, quantum spins that all had one S would have mean-field and Curie–Weiss temperatures (S + 1)/S times as large as these classical ones. But the model's moments differ in size, and if the real spins do too, no such factor holds.", "The remaining notes are on the crystal's structure and ground state.", "The magnetic order is undecided, since the lowest states are too close to rank with confidence.", "The gap depends on the order: in r²SCAN+U and on the same k-points, another state, with opposed spins and no net moment, has a gap that is 0.08 eV wider."]}, "run_times": {"this_property": ["r²SCAN+U single point, 22 runs (spin-polarised): from 22 s (24 atoms, 72 k-points) to 80 s (48 atoms, 45 k-points) on 16 vCPUs (AMD EPYC), summing to 16 min.", "UppASD, classical Heisenberg Monte Carlo temperature scan with the model's ground state (4 spins and 14 couplings per cell, supercells of some thousands of spins): 19 s on 16 vCPUs (Intel Xeon).", "Together these used 4.3 vCPU-hours."]}}